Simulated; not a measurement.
{"material": "amorphous Nb₀.₈Ho₀.₂O₂.₃ on GaN", "family": "amorphous insulators on GaN and silicon carbide", "design": {"channel": "GaN", "host": "Nb", "guest": "Ho", "share": 0.2, "nitrogen": 0}, "what": "one cell of amorphous Nb₀.₈Ho₀.₂O₂.₃", "formula": "Ho6Nb24O69", "method": "Quenched from the melt with the learned potential PET-MAD, which also gave the vibrations, and relaxed with its cell in r²SCAN (our DFT code). The gap with vibrations is from one snapshot, so its difference from the gap at rest is noisy. A gap is at Γ. It passes over one filled level for every 20 anions, and up to as many empty ones that are spread over fewer than ten atoms. The number of empty levels that are passed over is 0 in r²SCAN, 0 in HSE06, and in dielectric-dependent PBE0 0 at rest and 2 in the snapshot. So those four gaps may not all end on the same level. With no empty level passed over in each, and the same filled ones, the gaps would be 3.56, 4.59, 5.40 and 5.01 eV. Our DFT code is version 0.2.0, and VASP is version 6.6.1, in our patched build r10. PET-MAD gives forces in two ways, as the gradient of its energy and by a quicker direct prediction, which needn't agree with it. This cell was quenched with the gradient, and the glasses in the method's own check against measurements with the direct forces. The optical permittivity is from r²SCAN in VASP.", "check_against_measurements": {"summary": "Barriers for holes were compared with 18 photoemission values from three groups, mostly of simple oxides on GaN. A change of insulator within one group's values was 0.63 eV off, against 1.03 eV for predicting no change, but among the metal oxides alone it was hardly better than predicting no change. Barriers for electrons failed the same check (1.6 eV off, no better than no change), and oxynitrides, the interface's own dipole and the other properties are unchecked.", "properties": {"barrier for holes": {"bar": "missed, with an error in a change of 0.63 eV, where 0.5 was allowed and predicting no change gives 1.03", "least_change_taken_as_resolved": "0.65 eV"}}, "failed": {"barrier for electrons": "an error in a change of 1.63 eV, against a bar of 0.50 and 1.60 for predicting no change"}}, "known_limit": "Against 12 measured cases on GaN and SiC, ten of this method's conduction edges were within about 0.8 eV, as often high as low. MgO's was about 3 eV too low, and that of an oxide of Al and Ti 1.5 eV too high. So a change in the barrier for electrons between insulators was no better than predicting none. Where our DFT code holds a lanthanide's 4f shell in the core, it uses pslibrary's PAW files with an added f projector. That projector was set by agreement with VASP, so a repeat in VASP isn't wholly independent.", "caveats": ["The learned potential treated Ho as Y. DFT has Ho with its 4f shell in the core, so the edges leave out any 4f levels.", "By our own rule, a cell is partly crystallised if its cations' strongest Bragg peak is over half a perfect crystal's. Glassy ones have 0.15 to 0.4 of it, and some lie between.", "The hybrid's gaps of these glasses can miss those of real films by about 2 eV either way. Silica's is 9.9 eV against a measured 8.9 (Afanas'ev and Stesmans, 2000), and MgO's barriers on GaN are 2.3 eV for holes and 0.1 for electrons, against a measured 1.2 and 2.8 (Supardan and colleagues, 2019)."], "quench_ps": 13.8, "partly_crystallised": false, "density_g_cm3": 4.556, "optical_permittivity_zz": 3.933, "gap_ev": {"r2scan": 3.563, "hse06": 4.593, "dielectric_dependent_pbe0": 5.396, "dielectric_dependent_pbe0_with_vibrations": 5.306}, "cations": {"Ho": {"anions_around": 6.833, "median_bond_angstrom": 2.279}, "Nb": {"anions_around": 5.375, "median_bond_angstrom": 1.943}}, "largest_force_left_ev_angstrom": 0.037, "structure_from_learned_potential": {"lattice_angstrom": [[11.737, 0.0, 0.0], [0.0, 11.737, 0.0], [0.0, 0.0, 11.737]], "sites_fractional": [["O", 0.3753, 0.5496, 0.8807], ["Nb", 0.9246, 0.3051, 0.1457], ["Nb", 0.4204, 0.5367, 0.7344], ["Nb", 0.2684, 0.3191, 0.5657], ["O", 0.9382, 0.6617, 0.0953], ["O", 0.0095, 0.7212, 0.8014], ["O", 0.919, 0.1451, 0.5023], ["Nb", 0.6416, 0.1588, 0.2242], ["Ho", 0.4351, 0.1469, 0.0218], ["O", 0.8638, 0.8962, 0.038], ["O", 0.3277, 0.4125, 0.6811], ["O", 0.9601, 0.2208, 0.2866], ["Nb", 0.9784, 0.814, 0.1011], ["Nb", 0.6433, 0.304, 0.7231], ["O", 0.2709, 0.2264, 0.978], ["O", 0.3335, 0.6578, 0.3783], ["O", 0.9195, 0.6938, 0.5619], ["O", 0.3419, 0.6338, 0.6287], ["Nb", 0.6833, 0.6542, 0.6379], ["O", 0.5514, 0.272, 0.1263], ["Nb", 0.9477, 0.7451, 0.4146], ["Ho", 0.4057, 0.8203, 0.5921], ["O", 0.5239, 0.4369, 0.391], ["O", 0.5929, 0.8941, 0.9492], ["O", 0.123, 0.044, 0.0717], ["O", 0.141, 0.8243, 0.0693], ["O", 0.321, 0.0898, 0.1836], ["O", 0.6563, 0.3238, 0.5638], ["O", 0.6886, 0.5527, 0.5182], ["Nb", 0.6628, 0.3661, 0.0382], ["O", 0.2197, 0.7876, 0.5405], ["O", 0.3058, 0.3072, 0.2805], ["Nb", 0.9677, 0.2771, 0.4437], ["O", 0.5304, 0.7481, 0.4623], ["O", 0.1097, 0.31, 0.5156], ["O", 0.8775, 0.64, 0.3238], ["O", 0.3528, 0.9698, 0.008], ["Nb", 0.2405, 0.9309, 0.1409], ["O", 0.551, 0.437, 0.7369], ["O", 0.1796, 0.9255, 0.2839], ["O", 0.4137, 0.7336, 0.985], ["O", 0.3672, 0.8408, 0.1895], ["Nb", 0.9682, 0.6177, 0.7086], ["O", 0.5703, 0.055, 0.1196], ["O", 0.7219, 0.4853, 0.277], ["O", 0.3862, 0.2435, 0.4929], ["Ho", 0.8859, 0.0142, 0.3673], ["O", 0.5329, 0.4702, 0.0322], ["O", 0.8123, 0.8478, 0.4128], ["Ho", 0.3673, 0.4864, 0.3066], ["O", 0.0406, 0.9063, 0.4555], ["O", 0.7177, 0.7171, 0.1558], ["Nb", 0.201, 0.9341, 0.4521], ["O", 0.2837, 0.9842, 0.5979], ["O", 0.9389, 0.4474, 0.1864], ["O", 0.6769, 0.2568, 0.3582], ["O", 0.7575, 0.2668, 0.1457], ["O", 0.2209, 0.0985, 0.4121], ["O", 0.3873, 0.8826, 0.7702], ["Nb", 0.4209, 0.5801, 0.0519], ["O", 0.179, 0.0435, 0.8413], ["O", 0.3556, 0.8813, 0.4053], ["O", 0.7095, 0.0351, 0.4401], ["O", 0.7022, 0.8039, 0.5985], ["O", 0.2643, 0.4677, 0.4696], ["Nb", 0.6473, 0.8825, 0.4551], ["Nb", 0.4428, 0.7673, 0.3146], ["Nb", 0.4432, 0.873, 0.9196], ["O", 0.2518, 0.2014, 0.6798], ["O", 0.0944, 0.6666, 0.4031], ["Ho", 0.6875, 0.9021, 0.1177], ["O", 0.9611, 0.853, 0.2515], ["O", 0.5892, 0.8643, 0.2958], ["Nb", 0.3393, 0.1647, 0.3234], ["O", 0.5766, 0.171, 0.697], ["Nb", 0.8059, 0.5945, 0.1765], ["O", 0.6363, 0.2956, 0.9016], ["Nb", 0.9261, 0.3305, 0.8362], ["O", 0.7979, 0.605, 0.7351], ["O", 0.4733, 0.6363, 0.2037], ["Nb", 0.1365, 0.157, 0.9647], ["O", 0.3057, 0.5109, 0.1213], ["O", 0.502, 0.1307, 0.3275], ["O", 0.541, 0.6617, 0.7134], ["O", 0.0332, 0.2174, 0.8396], ["O", 0.1057, 0.5761, 0.6214], ["O", 0.861, 0.3854, 0.4598], ["Nb", 0.2089, 0.6245, 0.5094], ["O", 0.8101, 0.2916, 0.7376], ["O", 0.5356, 0.9618, 0.5417], ["O", 0.0531, 0.2656, 0.0627], ["Nb", 0.2996, 0.0611, 0.7439], ["Nb", 0.6754, 0.4185, 0.413], ["Ho", 0.5781, 0.1524, 0.5051], ["O", 0.8561, 0.3311, 0.9771], ["O", 0.7483, 0.5022, 0.0522], ["O", 0.42, 0.0968, 0.8385], ["O", 0.9846, 0.4697, 0.793], ["O", 0.7643, 0.0523, 0.2205]]}, "structure_after_r2scan": {"lattice_angstrom": [[11.471, 0.035, -0.122], [0.035, 11.725, 0.176], [-0.122, 0.176, 11.719]], "sites_fractional": [["O", 0.3734, 0.5643, 0.8805], ["Nb", 0.9209, 0.2963, 0.1378], ["Nb", 0.4304, 0.5425, 0.7393], ["Nb", 0.2758, 0.3245, 0.5688], ["O", 0.9409, 0.6528, 0.0952], ["O", 0.0295, 0.7067, 0.8048], ["O", 0.9215, 0.1347, 0.4915], ["Nb", 0.6505, 0.1443, 0.2434], ["Ho", 0.4407, 0.152, 0.0249], ["O", 0.8669, 0.8903, 0.0244], ["O", 0.3457, 0.4141, 0.6832], ["O", 0.9747, 0.2137, 0.2782], ["Nb", 0.9784, 0.8068, 0.0979], ["Nb", 0.6311, 0.2984, 0.733], ["O", 0.2712, 0.2241, 0.9596], ["O", 0.3354, 0.6593, 0.3839], ["O", 0.9154, 0.6851, 0.5647], ["O", 0.3486, 0.6343, 0.6271], ["Nb", 0.6955, 0.6586, 0.6369], ["O", 0.5453, 0.2675, 0.1451], ["Nb", 0.9442, 0.7426, 0.4171], ["Ho", 0.4116, 0.8192, 0.5926], ["O", 0.5194, 0.4473, 0.3985], ["O", 0.6062, 0.9087, 0.9473], ["O", 0.1125, 0.0538, 0.0608], ["O", 0.1401, 0.8328, 0.0658], ["O", 0.3126, 0.1024, 0.1778], ["O", 0.6557, 0.3243, 0.5762], ["O", 0.6973, 0.5522, 0.5243], ["Nb", 0.648, 0.3557, 0.0477], ["O", 0.221, 0.7881, 0.5452], ["O", 0.2948, 0.3188, 0.279], ["Nb", 0.9771, 0.2676, 0.4382], ["O", 0.5373, 0.7539, 0.4631], ["O", 0.1147, 0.3026, 0.525], ["O", 0.8714, 0.6439, 0.3243], ["O", 0.3594, 0.9714, 0.0209], ["Nb", 0.2369, 0.943, 0.1365], ["O", 0.5682, 0.4476, 0.7527], ["O", 0.1749, 0.9396, 0.2802], ["O", 0.4311, 0.7469, 0.9905], ["O", 0.3552, 0.8364, 0.1943], ["Nb", 0.9759, 0.6071, 0.7155], ["O", 0.5728, 0.0545, 0.1334], ["O", 0.721, 0.489, 0.2833], ["O", 0.387, 0.2472, 0.4904], ["Ho", 0.8993, 0.012, 0.3519], ["O", 0.5175, 0.4667, 0.0443], ["O", 0.813, 0.8588, 0.4138], ["Ho", 0.3625, 0.4922, 0.3055], ["O", 0.0415, 0.8997, 0.4505], ["O", 0.7169, 0.7181, 0.1462], ["Nb", 0.2051, 0.9363, 0.4483], ["O", 0.291, 0.9871, 0.5954], ["O", 0.9374, 0.4363, 0.1784], ["O", 0.6646, 0.2629, 0.368], ["O", 0.7543, 0.2674, 0.168], ["O", 0.2139, 0.1043, 0.4105], ["O", 0.395, 0.8788, 0.7667], ["Nb", 0.4154, 0.5896, 0.0486], ["O", 0.1879, 0.0331, 0.833], ["O", 0.3552, 0.8835, 0.406], ["O", 0.6945, 0.0473, 0.3957], ["O", 0.7089, 0.8107, 0.5957], ["O", 0.2653, 0.4681, 0.4716], ["Nb", 0.6469, 0.8859, 0.45], ["Nb", 0.4462, 0.7634, 0.308], ["Nb", 0.4534, 0.8896, 0.9174], ["O", 0.2723, 0.2033, 0.6899], ["O", 0.0937, 0.6674, 0.4028], ["Ho", 0.6966, 0.9048, 0.1141], ["O", 0.9555, 0.8498, 0.2457], ["O", 0.5892, 0.8611, 0.2885], ["Nb", 0.3305, 0.1734, 0.319], ["O", 0.5471, 0.1757, 0.6956], ["Nb", 0.8016, 0.5907, 0.1717], ["O", 0.5977, 0.2781, 0.9184], ["Nb", 0.9249, 0.3167, 0.8567], ["O", 0.8037, 0.6122, 0.7471], ["O", 0.4759, 0.6364, 0.2097], ["Nb", 0.1358, 0.1522, 0.9395], ["O", 0.2926, 0.537, 0.1223], ["O", 0.4903, 0.1298, 0.3335], ["O", 0.548, 0.6681, 0.7082], ["O", 0.0272, 0.2038, 0.8129], ["O", 0.1099, 0.5675, 0.6229], ["O", 0.8661, 0.3727, 0.4534], ["Nb", 0.2125, 0.6272, 0.5115], ["O", 0.7957, 0.2784, 0.7657], ["O", 0.546, 0.9683, 0.5423], ["O", 0.0288, 0.2736, 0.0125], ["Nb", 0.314, 0.0569, 0.7405], ["Nb", 0.6744, 0.4204, 0.4189], ["Ho", 0.5714, 0.1589, 0.5055], ["O", 0.8215, 0.3182, 0.9854], ["O", 0.7346, 0.4977, 0.0585], ["O", 0.4344, 0.0693, 0.8528], ["O", 0.9764, 0.4558, 0.8028], ["O", 0.7848, 0.0505, 0.203]]}, "run_times": ["r²SCAN and HSE06 on the channel's crystal in our DFT code (4 atoms): 11 s on 16 vCPUs (Intel Xeon).", "melt and quench of the insulator on the channel with PET-MAD, 10 runs (276 atoms): 977 to 2,527 s each on 16 vCPUs (AMD EPYC).", "r²SCAN relaxation of the stack in our DFT code, 10 runs (366 atoms): 427 to 1,225 s each on 16 vCPUs (AMD EPYC, Intel Xeon).", "melt, quench and vibrations of the glass with PET-MAD, on its energy's gradient, 6 runs (99 atoms): 2,725 to 3,646 s each on 4 vCPUs (AMD EPYC).", "r²SCAN relaxation of the glass in our DFT code, 6 runs (99 atoms): 156 to 607 s each on 16 vCPUs (AMD EPYC, Intel Xeon).", "levels of the glass in our DFT code, once with HSE06 and twice with dielectric-dependent PBE0, 6 runs (99 atoms): 258 to 569 s each on 16 vCPUs (AMD EPYC, Intel Xeon)."]}